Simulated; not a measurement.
{"formula": "Ba4RhSbO8", "space_group": "Cmmm", "property": "point defect", "of": {"defect": "interstitial H"}, "method": {"name": "HSE06 supercell at one k-point, with the atoms held where r²SCAN left them after a search in PBEsol, and corrected for its size", "program": "VASP 6.6.1, with our DFT code for the band gap and the permittivities, and pydefect 0.10.1 for the correction", "known_error": "Hydrogen's levels were 0.09 eV from measured ones on average in eight semiconductors."}, "notes": ["Charges from +1 to −1 were calculated, in a supercell of 84 atoms whose images lie 11.5 Å apart. There, at one mean-value k-point, away from Γ, VASP relaxed twelve defect structures with PBEsol, and then, with r²SCAN, the best at each charge that the defect held. A relaxation stops, often at its first step in the second functional, once it is predicted to gain under 4 meV more in the first or 8 meV in the second, and that gain is counted. One that runs out of steps may have up to 50 meV left. The size correction (after Kumagai and Oba) uses a static permittivity of 12.8 to 15.8 by axis.", "Only its likeliest places were calculated, so a lower one may have been missed. Only the nearest neighbours are listed, so longer bonds may be left out."], "caution": "Some of these results are doubtful; see the notes after them.", "structure": {"cell": {"a": 5.76, "b": 13.321, "c": 5.76}, "sites": [["Ba", "4i", 0, 0.3535, 0], ["Ba", "4j", 0, 0.144, 0.5], ["Rh", "2a", 0, 0, 0], ["Sb", "2c", 0.5, 0, 0.5], ["O", "4i", 0, 0.158, 0], ["O", "4j", 0, 0.3509, 0.5], ["O", "8o", 0.2535, 0, 0.2576]], "relaxed_in": "r²SCAN", "starting_structure": "a guess, made by putting other elements into another crystal's structure, and relaxing or resizing it with learned potentials"}, "values": {"host_band_gap_eV": 1.84, "stable_charges": [1, 0], "further_charges_may_be_stable": true, "transition_levels": [{"charges": "+1/0", "above_valence_band_eV": null, "below_conduction_band_eV": null}]}, "ground_state": {"method": "r²SCAN", "program": "our DFT code", "energy_above_hull_meV_per_atom": 0, "magnetic_order": "none"}, "notes_on_the_results": {"notes": ["VASP then ran HSE06 on two of the defect's structures and on the perfect cell, with the atoms held. Those are the states that were stable in r²SCAN or might become so, and the hybrid hasn't tested any other charge. The valence-band top is the perfect cell's highest level, moved by r²SCAN's step from its k-point to the true top, and the gap of 1.8 eV is HSE06's by our DFT code. These values leave out spin–orbit coupling, which narrows the ground state's gap by 0.02 eV.", "As the Fermi level rises through the gap, the defect's charge goes from +1 to 0. (+1/0) isn't settled: at a charge of 0, not every starting structure settled in the search for a distortion that traps its electron. It isn't known whether the defect can turn negative.", "Counting from the valence-band top, the study from r²SCAN's energies, in the same gap, has (+1/0) not settled.", "At a charge of +1, it has 1 O at 0.98 Å.", "In HSE06 some of the charge is in a band at a charge of 0, so that state is left out.", "These further numbers aren't settled. A state at a charge of 0 isn't counted, since some of the charge is in a band. If it is counted, then by HSE06's own states, at +1 and 0, (+1/0) lies 0.02 eV below the conduction-band bottom. The energy of so spread an electron depends on the cell. At its one k-point, the perfect crystal's lowest empty level lies 0.23 eV above the conduction-band bottom, and the electron gains up to 0.10 eV by exchange with itself.", "The remaining notes are on the crystal's structure and ground state.", "In our tests on compounds of Rh, Ir, Pd, Pt or Au with oxygen or a halogen, so narrow a gap in r²SCAN was typically 45 to 65% narrower than HSE06's, which may itself be too wide."]}, "run_times": {"this_property": ["Our DFT code, r²SCAN single point (14 atoms, 48 k-points): 5 s on 4 vCPUs (AMD EPYC).", "Our DFT code, HSE06 single point with band energies (14 atoms, 90 k-points, bands at 4 k-points): 2.3 min on 16 vCPUs (Intel Xeon).", "Our DFT code, r²SCAN single point with band energies (14 atoms, 90 k-points, bands at 4 k-points): 10 s on 4 vCPUs (AMD EPYC).", "Our DFT code, r²SCAN DFPT Γ-point phonons, permittivity and Born charges with their ground state (14 atoms, 200 k-points, further k-points of its own for the field's response): 98 s on 16 vCPUs (AMD EPYC).", "pydefect, finite-size charge corrections, 13 runs: 2 s each on 4 vCPUs, summing to 26 s.", "Its runs, timed or not, include those on the perfect crystal, and the semilocal search for the defect's structures."]}}